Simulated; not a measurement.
{"formula": "Ag3RuF7", "space_group": "Cm", "property": "Mössbauer parameters", "of": {"nucleus": "99Ru"}, "method": {"name": "r²SCAN", "program": "dft", "known_error": "In our tests its isomer shifts missed 11 measured ones by 0.06 mm/s on average, of a range of 1.9."}, "notes": ["The parameters are for atoms at rest. Velocities are for the γ ray of 89.4 keV. The coupling is eQVzz, for the excited level's tabulated quadrupole moment Q of +231 mb (Stone, IAEA, INDC(NDS)-0833, 2021).", "The isomer shift is against Ru metal, from the density at the nucleus by a straight line that is fitted to the measured shifts of 11 sites. Four of those are complex ions, which we calculated in salts of our own choice. We haven't compared this nucleus's calculated couplings with measured ones.", "The remaining notes are on the crystal's structure and ground state.", "r²SCAN puts Cu's and Ag's filled d levels too high, so such a compound's gap is typically 1 to 2 eV too narrow, and can close."], "values": {"sites": {"Ru": {"isomer_shift_mm_per_s": -0.52, "quadrupole_coupling_mm_per_s": 1.47, "Vzz_1e21_V_per_m2": 19.0, "asymmetry": 0.24, "Vzz_axis": "towards a neighbouring F"}}}, "structure": {"cell": {"a": 7.731, "b": 7.372, "c": 6.245, "beta": 121.63}, "sites": [["Ag", "2a", 0, 0, 0], ["Ag", "4b", 0.002, 0.2347, 0.4359], ["Ru", "2a", 0.4604, 0, 0.923], ["F", "2a", 0.1583, 0, 0.7362], ["F", "2a", 0.3723, 0, 0.1783], ["F", "2a", 0.6384, 0, 0.7887], ["F", "4b", 0.1398, 0.3135, 0.1646], ["F", "4b", 0.3644, 0.2241, 0.7075]], "relaxed_in": "r²SCAN", "starting_structure": "a calculated one from the Alexandria database"}, "ground_state": {"method": "r²SCAN", "program": "dft", "energy_above_hull_meV_per_atom": 74, "magnetic_order": "none"}, "notes_on_the_results": {"notes": ["By Löwdin's projections, Ru's d orbitals hold 5.99 electrons, and dxy + dx²−y² − (dxz + dyz)/2 − dz² is +0.49, with z along the axis of Vzz. These counts move charge from anions to cations, so they compare only between sites with like neighbours, and to about 0.03 electron. A positive imbalance makes Vzz more positive, but uneven p orbitals, which aren't counted, often outweigh it."]}, "run_times": {"this_property": ["r²SCAN single point with electric field gradients (11 atoms, 294 k-points): 25 s on 4 vCPUs (AMD EPYC).", "r²SCAN single point (11 atoms, 294 k-points): 38 s on 4 vCPUs (AMD EPYC).", "Together these used 4.2 vCPU-minutes."]}}